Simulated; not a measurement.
{"formula": "BiVO4", "space_group": "Pbcn", "property": "Seebeck coefficient against doping and temperature", "of": {"carriers": "holes"}, "method": {"name": "Boltzmann equation at a constant relaxation time, on r²SCAN's bands with spin–orbit coupling", "program": "The DFT code and BoltzTraP2 26.3.1", "known_error": "In our only tests with gaps over 1 eV in r²SCAN, on three oxides and TiCoSb, whose gaps reach 2.2 eV, it fell short of all 14 measured coefficients, typically by a third. Our checks add no k-points between the lines that a note describes, so a value can occasionally be off by several times what they show, above all where many bands cross near an edge, as in a supercell."}, "notes": ["Each mass is that of one parabolic band with as many holes and the same conductivity or Seebeck coefficient.", "The values without an axis are for grains of all orientations side by side.", "While one sign of carrier conducts, the coefficient depends on how the relaxation time changes with energy, and not on its length. The second set of values has scattering in proportion to the density of states, which in doped crystals missed measurements by more, nearly always falling short, and sometimes had the wrong sign.", "Doping only moves the Fermi level in the static crystal's bands, which is crude at 10²¹ per cm³. Phonon drag and polarons are left out, and whether the crystal can be so doped or so heated isn't calculated.", "The remaining notes are on the crystal's structure and ground state.", "A real form can lie above another if it is made at high pressure or temperature. DFT can also misrank two forms, as r²SCAN puts rutile above anatase, and hcp Co above bcc.", "With spin–orbit coupling a gap in r²SCAN is usually too narrow, so it needn't be nearer the real one than the gap without."], "caution": "Some of these results are doubtful; see the notes after them.", "structure": {"cell": {"a": 5.023, "b": 11.979, "c": 5.307}, "sites": [["Bi", "4c", 0, 0.1148, 0.25], ["V", "4c", 0, 0.3935, 0.25], ["O", "8d", 0.1467, 0.3076, 0.0436], ["O", "8d", 0.2442, 0.0343, 0.9154]], "relaxed_in": "r²SCAN", "starting_structure": "a measured one from the Crystallography Open Database"}, "values": {"net_doping_per_cm3": [1e+18, 1e+19, 1e+20, 1e+21], "seebeck_coefficient_microvolt_per_K": {"300 K": [616, 419, 235, 98], "600 K": [730, 532, 336, 157], "900 K": [779, 581, 383, 192]}, "seebeck_coefficient_with_scattering_by_density_of_states_microvolt_per_K": {"300 K": [527, 330, 149, 34], "600 K": [644, 446, 253, 94], "900 K": [714, 516, 320, 143]}, "seebeck_coefficient_by_axis_microvolt_per_K": {"a": {"300 K": [676, 480, 297, 136], "600 K": [777, 578, 381, 184], "900 K": [802, 604, 405, 204]}, "b": {"300 K": [620, 422, 234, 79], "600 K": [711, 513, 316, 130], "900 K": [755, 557, 359, 166]}, "c": {"300 K": [602, 405, 221, 91], "600 K": [722, 524, 329, 156], "900 K": [779, 581, 384, 196]}}, "conductivity_over_relaxation_time_1e18_per_ohm_m_s": {"300 K": [0.027, 0.26, 2.5, 21], "600 K": [0.02, 0.2, 2.0, 17], "900 K": [0.016, 0.16, 1.6, 14]}, "conductivity_over_relaxation_time_by_axis_1e18_per_ohm_m_s": {"a": {"300 K": [0.0098, 0.098, 1.0, 14], "600 K": [0.012, 0.12, 1.2, 13], "900 K": [0.011, 0.11, 1.1, 11]}, "b": {"300 K": [0.021, 0.21, 2.0, 16], "600 K": [0.015, 0.15, 1.4, 12], "900 K": [0.011, 0.11, 1.1, 8.9]}, "c": {"300 K": [0.049, 0.49, 4.5, 32], "600 K": [0.034, 0.34, 3.3, 27], "900 K": [0.026, 0.26, 2.6, 23]}}, "fermi_level_below_the_valence_band_top_eV": {"300 K": [-0.11, -0.05, 0.01, 0.11], "600 K": [-0.3, -0.18, -0.06, 0.08], "900 K": [-0.52, -0.34, -0.16, 0.04]}, "conductivity_mass_in_electron_masses": {"300 K": [1.1, 1.1, 1.1, 1.4], "600 K": [1.4, 1.4, 1.4, 1.6], "900 K": [1.7, 1.7, 1.8, 1.9]}, "seebeck_mass_in_electron_masses": {"300 K": [2.6, 2.6, 2.8, 3.5], "600 K": [3.1, 3.1, 3.2, 3.3], "900 K": [3.0, 3.0, 3.0, 3.0]}, "highest_power_factor_over_relaxation_time_1e10_W_per_m_K2_s": {"300 K": 20, "600 K": 42, "900 K": 53}, "doping_at_that_power_factor_per_cm3": {"300 K": 7e+20, "600 K": 9e+20, "900 K": 1e+21}, "seebeck_coefficient_at_that_power_factor_microvolt_per_K": {"300 K": 119, "600 K": 165, "900 K": 192}, "gap_of_these_bands_eV": 2.62}, "ground_state": {"method": "r²SCAN", "program": "dft", "energy_above_hull_meV_per_atom": 8, "magnetic_order": "none"}, "notes_on_the_results": {"notes": ["The bands have a gap of 2.62 eV, against a gap of 2.79 eV without spin–orbit coupling.", "Within 0.3 eV of their top, the valence bands have maxima at a point near k = (0, 0, 0.44) (2 valleys) and at a point near k = (0.44, 0, 0) (2 valleys, 0.06 eV lower). Here k is in the reciprocal axes of the conventional cell. Valleys with a barrier of under 15 meV between them count as one. Where two bands cross, the interpolation can make the crossing look like a valley.", "The sums count the calculated bands' states within 1.2 eV of the band edges, with BoltzTraP2's limit on the Fermi function's argument (fd._FD_XMAX) set to 60. For the second set, our script finds the mean squared velocity at each energy in bins of 0.005 meV, on up to eight randomly shifted k-meshes.", "BoltzTraP2 interpolated the bands from 403 k-points that symmetry leaves distinct, and misses further points near the edges by about 3 meV. The crystal's lattice planes lie up to 12.0 Å apart, so each k-point near a band edge was put on a line of 12 across the zone, at right angles to those planes. As a check, the sums were repeated with lines of half as many, and with a Fourier series that is smoother from one line to the next, each time with other random shifts. That changes the given tables of Seebeck coefficients and conductivities by 5% or less, with a coefficient's size taken as at least 86 μV/K and at most 500.", "The highest power factor is sought among the dopings of 10¹⁷ to 10²¹ per cm³ that give the coefficient the carriers' own sign, and leave the Fermi level within 0.5 eV of the gap. At 900 K it is still rising at one of those limits.", "The remaining notes are on the crystal's structure and ground state.", "The crystal lies 8 meV per atom above another structure of this formula, one from the Materials Project in space group I4_1/a.", "Without spin–orbit coupling, a wide gap in r²SCAN of an oxide of Bi is typically within about 10% of the measured edge of absorption."]}, "run_times": {"this_property": ["r²SCAN+SOC single point with band energies, 5 runs (24 atoms, 32 k-points): from 41 s (bands at 36 k-points) to 2.4 min (bands at 104 k-points) on 16 vCPUs, summing to 8.1 min.", "BoltzTraP2, band interpolation and Boltzmann transport, 3 runs (24 atoms, 22 bands): from 17 s (277 irreducible k-points) to 19 s (403 irreducible k-points) on 4 vCPUs (Intel Xeon), summing to 54 s.", "BoltzTraP2, band interpolation and search for valleys (24 atoms, 22 bands, 201 irreducible k-points): 3 s on 4 vCPUs (Intel Xeon).", "Together these used 2.2 vCPU-hours."]}}